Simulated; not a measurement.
{"formula": "Pr5C2Cl9", "space_group": "P-1", "property": "band gap under pressure", "method": {"name": "r²SCAN, from cells of slightly less and more volume with the shape and atoms relaxed, at 0 K", "program": "our DFT code", "known_error": "In our tests of r²SCAN on nine mostly stiff crystals without moments, the gap's dE/d ln V was on average 1.0 eV from the measured one and its dE/dP 7 meV per GPa, though a soft crystal's error per GPa can be many times that; none of those tests used our PAW files with 4f in the core."}, "notes": ["With 4f held in the core, the band edges are those of the other electrons, and the real crystal may have a 4f level between them.", "The remaining notes are on the crystal's structure and ground state.", "Pr is calculated as trivalent, with its 4f electrons held in the core, so their moment and levels are left out. Its PAW file is pslibrary's, regenerated with an added f projector that was set by agreement with VASP.", "The gap of a halide in r²SCAN is typically 25 to 35% too narrow, by our tests."], "values": {"gap_slope_with_pressure_meV_per_GPa": -52.4, "gap_slope_with_log_volume_eV": 1.89, "least_direct_gap_slope_with_log_volume_eV": 1.87, "hydrostatic_bulk_modulus_GPa": 36.1}, "structure": {"cell": {"a": 8.578, "b": 8.668, "c": 12.06, "alpha": 84.41, "beta": 85.12, "gamma": 61.18}, "sites": [["Pr", "2i", 0.102, 0.2033, 0.5029], ["Pr", "2i", 0.1334, 0.7697, 0.7694], ["Pr", "2i", 0.2036, 0.1858, 0.9966], ["Pr", "2i", 0.2273, 0.429, 0.243], ["Pr", "2i", 0.3943, 0.9027, 0.2812], ["C", "2i", 0.1406, 0.1997, 0.3097], ["C", "2i", 0.1697, 0.1903, 0.1908], ["Cl", "1a", 0, 0, 0], ["Cl", "1f", 0.5, 0, 0.5], ["Cl", "2i", 0.0804, 0.8414, 0.2714], ["Cl", "2i", 0.1626, 0.3655, 0.7595], ["Cl", "2i", 0.1776, 0.5516, 0.0058], ["Cl", "2i", 0.2174, 0.8303, 0.5323], ["Cl", "2i", 0.2196, 0.46, 0.4777], ["Cl", "2i", 0.4007, 0.9053, 0.7766], ["Cl", "2i", 0.4573, 0.8274, 0.0524], ["Cl", "2i", 0.489, 0.4827, 0.7306]], "relaxed_in": "r²SCAN", "starting_structure": "a measured one from the Crystallography Open Database"}, "ground_state": {"method": "r²SCAN", "program": "our DFT code", "energy_above_hull_meV_per_atom": 0, "band_gap_eV": 1.8, "magnetic_order_without_4f_moments": "none"}, "notes_on_the_results": {"notes": ["With 2% less and more volume (steps of 0.02 in ln V), and the shape and atoms relaxed, the pressure changes by +0.78 and −0.67 GPa, which is a bulk modulus of 36.1 GPa. Each 1% of volume changes a by 0.18%, b by 0.22% and c by 0.61%, and the angles too.", "The r²SCAN gap changes by −40 meV when squeezed and by +36 meV when stretched, so dE/d ln V is 1.89 eV and dE/dP is −52.4 meV per GPa.", "The least direct gap changes by −36 meV when squeezed and by +38 meV when stretched, so its dE/d ln V is 1.87 eV and its dE/dP is −51.6 meV per GPa."]}, "run_times": {"this_property": ["Our DFT code, r²SCAN relaxation in a fixed cell, 11 runs (32 atoms, 75 k-points): from 59 s (3 steps) to 4.0 min (5 steps) on 16 vCPUs, summing to 18 min.", "Our DFT code, r²SCAN single point with band energies, 3 runs (32 atoms, 18 k-points): from 21 s (bands at 38 k-points) to 26 s (bands at 37 k-points) on 16 vCPUs (AMD EPYC), summing to 70 s.", "Together these used 5.1 vCPU-hours."]}}